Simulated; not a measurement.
{"formula": "Na3Sr2EuBiAs2", "space_group": "Amm2", "property": "magnetic ground state among collinear orders", "method": {"name": "r²SCAN+rVV10", "program": "dft", "known_error": "On compounds whose moments are Eu's in our tests, it told rightly whether a magnet has a net moment or is an antiferromagnet in 40 of 65, gave a net moment to 25 of the 51 antiferromagnets, and gave moments to all 6 that have no magnetic order. Its competing phases and elements may have used any of our builds. Put on one zero, their energies agreed within 0.13 meV per atom in nine of ten, but about one magnetic run in fifty ended in another state."}, "notes": ["The moments are spins alone, and a site's is that within a sphere whose radius is about 0.4 of its atom's shortest bond.", "The values with spin–orbit coupling rest on a further run, with no atom moved and the spins started along c. All the others leave it out.", "r²SCAN can make the volume of a compound of divalent Eu 5% too small.", "r²SCAN puts europium's filled 4f states too high, so the real gap may be much wider than r²SCAN's.", "With spin–orbit coupling a gap in r²SCAN+rVV10 is usually too narrow, so it needn't be nearer the real one than the gap without."], "caution": "Some of these results are doubtful; see the notes after them.", "values": {"magnetic_order": "ferromagnetic", "kind_of_order_is_decided_in_this_method": false, "net_moment_μB_per_formula_unit": 7.0, "magnetisation_T": 0.32, "site_moments_μB": {"Eu": 6.94, "As": -0.03}, "with_spin_orbit": {"sizes_of_spin_moments_μB": {"Eu": 6.9}, "net_spin_moment_μB_per_formula_unit": 6.98}, "without_it_on_the_same_k_points": {"sizes_of_spin_moments_μB": {"Eu": 6.94}, "net_spin_moment_μB_per_formula_unit": 7.0}, "list_of_orders": [{"order": "parallel spins", "energy_meV_per_magnetic_atom": 0}, {"order": "spins opposed in none of the Eu–Eu pairs at 4.67 Å and half at 7.89 Å", "energy_meV_per_magnetic_atom": 0.3}, {"order": "spins opposed in none of the Eu–Eu pairs at 4.67 Å and all at 7.89 Å", "energy_meV_per_magnetic_atom": 0.5}, {"order": "spins opposed in all of the Eu–Eu pairs at 4.67 Å and none at 7.89 Å", "energy_meV_per_magnetic_atom": 3.7}]}, "structure": {"cell": {"a": 4.674, "b": 13.65, "c": 7.936}, "sites": [["Na", "2a", 0, 0, 0], ["Na", "4d", 0, 0.1267, 0.381], ["Sr", "4e", 0.5, 0.2157, 0.0364], ["Eu", "2b", 0.5, 0, 0.6822], ["Bi", "2b", 0.5, 0, 0.2572], ["As", "4d", 0, 0.1646, 0.7521]], "relaxed_in": "r²SCAN+rVV10", "starting_structure": "a calculated one from the Open Quantum Materials Database"}, "ground_state": {"method": "r²SCAN+rVV10", "program": "dft", "energy_above_hull_meV_per_atom": 34}, "notes_on_the_results": {"notes": ["By their coarse meshes of k-points, the list's energies can be several meV off.", "The magnetic order is undecided, since the lowest states are too close to rank with confidence. One of them has opposed spins and no net moment, and the values are for another.", "This is the lowest state found from seven collinear starts. The list's distances and energies, per Eu, are from rougher runs with fewer k-points, on the structure relaxed from parallel spins. With the full k-points, and relaxed only where that promised a gain, the best other state lies 0.3 meV per Eu higher. The gap depends on the order: in r²SCAN+rVV10 and on the same k-points, another state, with opposed spins and no net moment, has a gap that is 0.09 eV wider. The list leaves out further states, from +3.8 up."]}}